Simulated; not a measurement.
{"formula": "Tl2ScGaCl6", "space_group": "R-3", "property": "orbital make-up of the electronic states", "method": {"name": "r²SCAN+rVV10, with Löwdin's projections of the states", "program": "our DFT code", "known_error": "In our tests on 61 crystals, our DFT code and VASP agreed within 0.05 eV on a centre and 1 point on a share nine times in ten, but another choice of orbitals often changes a share by 10 to 60% of itself, and typically moves a centre by 0.1 eV, or by 0.3 for an early metal's d and 0.7 for a metal's p."}, "notes": ["Our DFT code projects the states on free atoms' orbitals, made orthogonal by Löwdin's method, and our own script averages over energy, so counts and shares are approximate.", "A shell's centre is the mean energy of the middle 80% of its filled states, over all its element's atoms, and its marks are the means around their 10% and 90% points. Its count includes its share of the bonds, so a formally empty shell has one too.", "Energies are from the valence-band top, and states are counted down to −17 eV. A shell may have gaps between its marks, so its centre is a mean and needn't be a level. Weight in a distant band can pull a mark far out, and the centre too.", "The shares of the highest filled and the lowest empty state are means over any states that are degenerate with them. Those within 0.3 eV can differ, since a flatter band nearby can outweigh that state.", "The rest of the states lies in shells that aren't named, such as most elements' outer s, or in no orbital, as between the atoms. Most metals' empty p shells aren't projected on, so their neighbours' counts and shares take in part of that weight.", "The d shell of Sc is wide enough to take in part of the neighbours' states, so its weight in the filled states can be too high.", "These states are calculated without spin–orbit coupling, which would split Tl 6p.", "The remaining notes are on the crystal's structure and ground state.", "The gap of a halide in r²SCAN+rVV10 is typically 25 to 35% too narrow, by our tests."], "structure": {"cell": {"a": 7.674, "c": 16.379}, "sites": [["Tl", "6c", 0, 0, 0.2501], ["Sc", "3a", 0, 0, 0], ["Ga", "3b", 0, 0, 0.5], ["Cl", "18f", 0.0448, 0.4351, 0.7539]], "relaxed_in": "r²SCAN+rVV10", "starting_structure": "a calculated one from the Alexandria database"}, "values": {"filled_shells": {"Tl 6s": {"electrons_per_atom": 2.0, "centre_eV": -3.57, "lower_mark_eV": -4.9, "upper_mark_eV": -1.1}, "Tl 6p": {"electrons_per_atom": 0.7, "centre_eV": null, "lower_mark_eV": null, "upper_mark_eV": -1.9}, "Sc 3d": {"electrons_per_atom": 1.5, "centre_eV": null, "lower_mark_eV": null, "upper_mark_eV": -1.4}, "Ga 4s": {"electrons_per_atom": 1.9, "centre_eV": -2.44, "lower_mark_eV": -5.1, "upper_mark_eV": -0.1}, "Ga 4p": {"electrons_per_atom": 0.9, "centre_eV": null, "lower_mark_eV": null, "upper_mark_eV": -2.1}, "Cl 3p": {"electrons_per_atom": 5.4, "centre_eV": -2.49, "lower_mark_eV": -4.1, "upper_mark_eV": -1.3}}, "shares_within_0.3_eV_of_the_valence_band_top_percent": {"Cl 3p": 48, "Ga 4s": 45, "Sc 3d": 3, "Tl 6s": 1, "Tl 6p": 1, "the rest": 3}, "shares_within_0.3_eV_of_the_conduction_band_bottom_percent": {"Sc 3d": 65, "Ga 4p": 13, "Tl 6p": 12, "Cl 3p": 6, "Tl 6s": 1, "the rest": 4}, "shares_of_the_highest_filled_state_percent": {"Cl 3p": 52, "Ga 4s": 45, "the rest": 2}, "shares_of_the_lowest_empty_state_percent": {"Sc 3d": 39, "Tl 6p": 26, "Ga 4p": 19, "Cl 3p": 7, "Tl 6s": 3, "the rest": 6}}, "ground_state": {"method": "r²SCAN+rVV10", "program": "our DFT code", "energy_above_hull_meV_per_atom": 62, "magnetic_order": "none"}, "notes_on_the_results": {"notes": ["Part of Tl 6p lies far down, among the s bands, which pull its lower mark down to −14.8 eV, and can pull its centre too, which comes out at −5.11 eV, so neither is given as a value.", "Part of Sc 3d lies far down, among the s bands, which pull its lower mark down to −11.8 eV, and can pull its centre too, which comes out at −3.59 eV, so neither is given as a value.", "Part of Ga 4p lies far down, among the s bands, which pull its lower mark down to −14.7 eV, and can pull its centre too, which comes out at −5.59 eV, so neither is given as a value.", "The remaining notes are on the crystal's structure and ground state.", "The crystal's relaxation began in space group R3 with 10 atoms in the primitive cell, and ended within 0.03 Å of the higher symmetry of space group R-3."]}, "run_times": {"this_property": ["Our DFT code, r²SCAN+rVV10 single point with density of states (10 atoms, 4×4×4 k-mesh, 9×9×9 k-mesh for the density of states): 10 s on 16 vCPUs (AMD EPYC)."]}}